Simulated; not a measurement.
{"formula": "Hg2SnSe4", "space_group": "I-4", "property": "phonon spectrum", "method": {"name": "harmonic phonons by finite displacements in r²SCAN+rVV10", "program": "The DFT code for the forces and phonopy 4.13 for the interpolation, with our own scripts for the force constants and sums", "known_error": "In our tests of r²SCAN on insulators without moments, the highest optical frequency at Γ, without any longitudinal shift, was typically 1.3% from the measured one (91 crystals) and the entropy at 298 K 1.2% (62), with nine in ten within about 6 and 4%, but one soft polar mode was 30% too low."}, "notes": ["The force constants are from frozen waves at 4 distinct wavevectors, on a superlattice that is at least 11 Å across.", "The LO–TO splitting is from Born charges and ε∞ found by perturbation theory with r²SCAN.", "The optical frequencies at Γ are without the shift of the longitudinal modes.", "The sums over the modes are given whether or not the crystal survives to each temperature, and leave out anharmonicity and thermal expansion.", "An instability between the calculated wavevectors could be missed, as could a weak one to a uniform strain.", "The Debye temperature is that of a Debye spectrum with the same mean frequency, and can lie far from the usual one, which rests on the sound waves.", "The dispersion's lines are in the reciprocal axes of the conventional cell, and run from Γ up to the wave that doubles the primitive cell. A point with * is interpolated, which is least sure for the lowest branches, and can make a real mode imaginary. At ζ = 0 the longitudinal modes have their shift for that direction.", "Wavevectors q are in the reciprocal axes of the conventional cell.", "The values leave out spin–orbit coupling.", "The remaining notes are on the crystal's structure and ground state.", "Without spin–orbit coupling, a narrow gap in r²SCAN+rVV10 of a compound of Sb, Te, Hg or Tl can be too wide as well as too narrow.", "With spin–orbit coupling a gap in r²SCAN+rVV10 is usually too narrow, so it needn't be nearer the real one than the gap without."], "structure": {"cell": {"a": 5.821, "c": 11.62}, "sites": [["Hg", "2a", 0, 0, 0], ["Hg", "2c", 0, 0.5, 0.25], ["Sn", "2b", 0, 0, 0.5], ["Se", "8g", 0.2069, 0.2734, 0.637]], "relaxed_in": "r²SCAN+rVV10", "starting_structure": "a measured one from the Crystallography Open Database"}, "values": {"has_imaginary_modes": false, "highest_frequency_cm-1": 248, "optical_frequencies_at_gamma_cm-1": [34, 34, 44, 50, 70, 70, 129, 129, 131, 151, 155, 155, 156, 163, 190, 219, 219, 237], "highest_longitudinal_frequency_at_gamma_cm-1": 246, "frequencies_at_zone_boundary_cm-1": {"q = (1/2, 1/2, 0)": [23, 27, 29, 31, 35, 39, 62, 71, 83, 130, 134, 136, 137, 151, 155, 160, 161, 195, 215, 226, 242], "q = (1/2, 0, 1/2)": [25, 32, 33, 42, 47, 50, 63, 72, 76, 128, 133, 136, 140, 148, 160, 164, 166, 186, 226, 230, 234], "q = (0, 0, 1)": [27, 27, 33, 33, 37, 45, 65, 72, 72, 133, 134, 134, 149, 150, 150, 158, 163, 189, 220, 220, 248]}, "dispersion_cm-1": {"(ζ, 0, 0)": {"ζ = 0": [0, 0, 0, 34, 35, 44, 50, 70, 72, 129, 131, 143, 151, 155, 156, 161, 163, 190, 219, 231, 237], "ζ = 1/4*": [19, 24, 33, 37, 39, 43, 54, 70, 72, 127, 131, 141, 145, 152, 158, 163, 166, 188, 222, 232, 235], "ζ = 1/2*": [24, 30, 34, 41, 47, 52, 62, 73, 75, 130, 132, 135, 140, 149, 160, 164, 167, 186, 227, 230, 233], "ζ = 3/4*": [28, 30, 36, 38, 40, 48, 61, 74, 76, 133, 134, 136, 142, 146, 158, 161, 164, 187, 222, 226, 242], "ζ = 1": [27, 27, 33, 33, 37, 45, 65, 72, 72, 133, 134, 134, 149, 150, 150, 158, 163, 189, 220, 220, 248]}, "(ζ, ζ, 0)": {"ζ = 0": [0, 0, 0, 34, 35, 44, 50, 70, 72, 129, 131, 143, 151, 155, 156, 161, 163, 190, 219, 231, 237], "ζ = 1/8*": [14, 18, 27, 35, 36, 43, 52, 70, 73, 128, 131, 142, 147, 150, 160, 162, 165, 189, 219, 233, 236], "ζ = 1/4*": [23, 28, 33, 34, 42, 45, 58, 69, 75, 127, 130, 140, 145, 145, 161, 163, 166, 190, 219, 231, 237], "ζ = 3/8*": [25, 28, 32, 35, 37, 41, 62, 71, 80, 128, 132, 136, 140, 147, 160, 160, 163, 192, 217, 228, 241], "ζ = 1/2": [23, 27, 29, 31, 35, 39, 62, 71, 83, 130, 134, 136, 137, 151, 155, 160, 161, 195, 215, 226, 242]}, "(0, 0, ζ)": {"ζ = 0": [0, 0, 0, 34, 34, 45, 62, 70, 70, 129, 129, 131, 154, 155, 155, 163, 169, 190, 219, 219, 246], "ζ = 1/4*": [11, 11, 19, 34, 34, 44, 61, 70, 70, 129, 129, 131, 153, 155, 155, 162, 167, 190, 219, 219, 246], "ζ = 1/2*": [20, 20, 33, 33, 33, 44, 61, 71, 71, 131, 131, 132, 152, 153, 153, 161, 165, 190, 220, 220, 247], "ζ = 3/4*": [26, 26, 33, 33, 37, 45, 63, 71, 71, 133, 133, 133, 150, 151, 151, 159, 164, 190, 220, 220, 248], "ζ = 1": [27, 27, 33, 33, 37, 45, 65, 72, 72, 133, 134, 134, 149, 150, 150, 158, 163, 189, 220, 220, 248]}}, "density_of_states": {"bin_width_cm-1": 20, "percent_of_modes": [1, 20, 9, 11, 2, 0, 16, 12, 10, 5, 1, 11, 2]}, "mean_frequency_cm-1": 118, "mean_frequency_by_element_cm-1": {"Hg": 59, "Sn": 141, "Se": 141}, "debye_temperature_of_the_mean_frequency_K": 225, "widest_gap_cm-1": 39, "branch_groups": [{"branches": 9, "range_cm-1": [0, 88], "kinetic_energy_percent": {"Hg": 54, "Se": 29, "Sn": 17}}, {"branches": 8, "range_cm-1": [127, 169], "kinetic_energy_percent": {"Se": 84, "Hg": 14}}, {"branches": 1, "range_cm-1": [186, 195], "kinetic_energy_percent": {"Se": 98}}, {"branches": 3, "range_cm-1": [215, 248], "kinetic_energy_percent": {"Se": 55, "Sn": 45}}], "zero_point_energy_meV_per_atom": 21.9, "vibrational_free_energy_meV_per_atom": {"50 K": 20, "100 K": 12, "200 K": -19, "298 K": -60, "600 K": -232, "1000 K": -519}, "vibrational_entropy_J_per_K_mol_atoms": {"50 K": 10.1, "100 K": 21.0, "200 K": 35.9, "298 K": 45.3, "600 K": 62.4, "1000 K": 75.1}, "isochoric_heat_capacity_J_per_K_mol_atoms": {"50 K": 12.1, "100 K": 19.1, "200 K": 23.1, "298 K": 24.1, "600 K": 24.7, "1000 K": 24.9}, "isochoric_specific_heat_at_298_K_J_per_g_K": 0.202, "mean_on_site_force_constant_N_per_m": {"Hg": 65, "Sn": 187, "Se": 107}, "rms_displacement_along_one_axis_at_298_K_Å": {"Hg": 0.163, "Sn": 0.115, "Se": 0.125}, "rms_displacement_along_one_axis_at_0_K_Å": {"Hg": 0.046, "Sn": 0.04, "Se": 0.046}, "rms_displacement_by_axis_at_298_K_Å": {"Hg": {"c": 0.174, "perpendicular to c": 0.158}, "Sn": {"c": 0.117, "perpendicular to c": 0.113}, "Se": {"c": 0.125, "perpendicular to c": 0.125}}}, "ground_state": {"method": "r²SCAN+rVV10", "program": "dft", "energy_above_hull_meV_per_atom": 12, "magnetic_order": "none"}, "notes_on_the_results": {"notes": ["The zone's boundary is listed only where a wave doubles the cell. The softest mode there has 71% of its kinetic energy on Hg and 25% on Se. Hg moves furthest."]}, "run_times": {"this_property": ["r²SCAN+rVV10 single point (7 atoms, 256 k-points): 28 s on 4 vCPUs (AMD EPYC).", "r²SCAN+rVV10 single point, 50 runs: from 14 s (7 atoms, 256 k-points) to 48 s (14 atoms, 128 k-points) on 16 vCPUs (AMD EPYC), summing to 21 min.", "r²SCAN DFPT permittivity and Born charges with their ground state (7 atoms, 200 k-points, further k-points of its own for the field's response): 90 s on 16 vCPUs (AMD EPYC).", "phonopy, phonon spectrum and thermal properties from given force constants (7 atoms): 3 s on 4 vCPUs (AMD EPYC).", "phonopy, phonon density of states from given force constants (7 atoms): 3 s on 4 vCPUs (AMD EPYC).", "phonopy, phonon dispersion from given force constants (7 atoms): 2 s on 4 vCPUs (AMD EPYC).", "Together these used 6.0 vCPU-hours."]}}